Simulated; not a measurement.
{"formula": "Ca5As2OS", "space_group": "Cmc2_1", "property": "relaxed structure and formation energy", "method": {"name": "r²SCAN", "program": "dft", "known_error": "On compounds other than oxides and halides in our tests, it missed measured formation enthalpies by 0.06 eV per atom and volumes by 1.6% on average. Its competing phases and elements may have used any of our builds. Put on one zero, their energies agreed within 0.13 meV per atom in nine of ten, but about one magnetic run in fifty ended in another state."}, "notes": ["The hull is built from a list of measured and predicted phases of these elements, in the same method. Most of those were relaxed by a learned potential and then loosely by DFT, which in a few left the potential's cell as it was.", "A label such as Ca1 counts that element's sites, in the structure's order.", "Our list of phases has no other structure of this formula, so none was compared.", "The gap in r²SCAN is typically 20 to 30% too narrow, by our tests."], "structure": {"cell": {"a": 4.186, "b": 16.77, "c": 11.892}, "sites": [["Ca", "4a", 0, 0.0084, 0], ["Ca", "4a", 0, 0.1337, 0.2242], ["Ca", "4a", 0, 0.1705, 0.5872], ["Ca", "4a", 0, 0.212, 0.8955], ["Ca", "4a", 0, 0.4635, 0.2417], ["As", "4a", 0, 0.3663, 0.535], ["As", "4a", 0, 0.3915, 0.9102], ["O", "4a", 0, 0.0368, 0.6744], ["S", "4a", 0, 0.2969, 0.2338]], "relaxed_in": "r²SCAN", "before_relaxation": {"source": "a calculated one from the Alexandria database", "space_group": "Cmc2_1", "cell": {"a": 4.199, "b": 16.96, "c": 11.945}, "sites": [["Ca", "4a", 0, 0.0078, 0], ["Ca", "4a", 0, 0.135, 0.2242], ["Ca", "4a", 0, 0.1705, 0.587], ["Ca", "4a", 0, 0.2118, 0.8953], ["Ca", "4a", 0, 0.4623, 0.2429], ["As", "4a", 0, 0.3672, 0.5338], ["As", "4a", 0, 0.3911, 0.9091], ["O", "4a", 0, 0.0393, 0.6735], ["S", "4a", 0, 0.2965, 0.2333]]}}, "values": {"formation_energy_eV_per_atom": -1.974, "energy_above_hull_meV_per_atom": 93, "cohesive_energy_eV_per_atom": 4.41, "band_gap_eV": 1.51, "gap_is_direct": true, "least_direct_gap_eV": 1.51, "density_g_per_cm3": 3.17, "volume_Å3_per_atom": 23.19, "magnetic_order": "none", "dimensions_of_bonding": 3, "is_polar": true, "nearest_neighbours_Å": {"Ca–O": 2.21, "Ca–S": 2.74, "Ca–As": 2.98}, "neighbours": {"Ca1": "1 O at 2.21 Å and 4 As (2 at 2.99 and 2 at 3.06 Å) [CaOAs₄ square pyramid]", "Ca2": "1 S at 2.74 Å, 1 O at 2.92 Å and 4 As at 3.07 Å [CaSOAs₄ octahedron, uneven bonds, angles 81 to 96°]", "Ca3": "1 O at 2.47 Å, 2 S at 2.78 Å, 3 As (2 at 3.15 and 1 at 3.34 Å) and 1 Ca at 3.17 Å [CaOS₂As₃ octahedron, angles 83 to 102°]", "Ca4": "2 S at 2.85 Å and 3 As (2 at 2.98 and 1 at 3.01 Å) [CaS₂As₃ square pyramid]", "Ca5": "2 O at 2.24 Å (138° apart), 1 S at 2.80 Å and 1 As at 3.15 Å [CaO₂SAs, with angles of 89, 103, 138 and 142°; 2 more As at 3.77 to 3.85 Å]", "As1": "7 Ca at 2.98 to 3.34 Å", "As2": "8 Ca at 3.01 to 3.15 Å", "O": "5 Ca (4 at 2.21 to 2.47 and 1 at 2.92 Å)", "S": "6 Ca at 2.74 to 2.85 Å"}, "lowest_mixture_of_other_formulas": [{"formula": "Ca4As2O", "space_group": "I4/mmm", "share_of_atoms": 0.778, "formation_energy_eV_per_atom": -1.953, "structure_is_from": "the Materials Project"}, {"formula": "CaS", "space_group": "Fm-3m", "share_of_atoms": 0.222, "formation_energy_eV_per_atom": -2.461, "structure_is_from": "the Materials Project"}], "energy_above_that_mixture_meV_per_atom": 93}, "notes_on_the_results": {"notes": ["DFT reaches this structure both by itself and after a learned potential has taken the relaxation's first steps. No distortion of lower symmetry was looked for, except any that an order of spins or orbitals brings, so the crystal may be unstable against one.", "Through its 1 to 4 As, 0 to 2 O and 0 to 2 S, each Ca shares faces with 0 to 2 Ca, edges with 4 to 11 Ca, and corners with 10 to 16 Ca (Ca–O/As/S–Ca 74 to 180°).", "The formation energy is relative to fcc Ca, black As (not its usual form), O₂ molecules and orthorhombic S₈.", "No moments survive from a start with parallel spins.", "The band gap is direct, at the zone-boundary point k = (0, 1, 0). Here k is in the reciprocal axes of the conventional cell."]}, "run_times": {"relaxation_and_ground_state": ["The learned potential PET-MAD, first guess at the structure, which DFT may not use (18 atoms): 28 s on 4 vCPUs (AMD EPYC).", "r²SCAN single point, 3 runs (18 atoms): from 30 s (24 k-points, spin-polarised) to 41 s (120 k-points) on 4 vCPUs (AMD EPYC), summing to 1.7 min.", "r²SCAN relaxation, 2 runs (18 atoms): 22 s (20 k-points, 4 steps) and 40 s (24 k-points, 8 steps) on 4 vCPUs (AMD EPYC).", "r²SCAN single point with band energies (18 atoms, 24 k-points, bands at 49 k-points): 19 s on 16 vCPUs (AMD EPYC).", "r²SCAN single point with band energies (18 atoms, 24 k-points, bands at 4 k-points): 20 s on 4 vCPUs (AMD EPYC).", "Together these used 19 vCPU-minutes."]}}